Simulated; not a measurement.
{"formula": "EuNp(PO4)2", "space_group": "P-1", "property": "electric field gradients and quadrupole couplings", "method": {"name": "r²SCAN+U (U = 1 eV on Np)", "program": "dft", "known_error": "In our tests on 74 crystals, none a known magnet or with a U, 83 quadrupole couplings lay typically 10% from the measured ones, but small ones can be far off, and in four salts with nearly degenerate d orbitals Fe's Mössbauer splittings were mostly 1.6 to 3 times too large."}, "notes": ["The gradients are for atoms at rest. Vzz is the tensor's principal value of largest size. A coupling is the size of eQVzz/h, for the isotope's tabulated quadrupole moment Q (Stone, IAEA, INDC(NDS)-0833, 2021). A site's number counts its element's sites in the structure's order.", "Spin–orbit coupling is left out, which can move the gradients at and beside Eu and Np. In our tests it moved some heavy elements' by next to nothing, and Bi's in Bi₂Se₃ by over half.", "The gradients are those of the magnetic state, whose order, uneven filling of the orbitals or slight distortion can give a site a gradient or an asymmetry that the structure's symmetry forbids. Where it makes a site's atoms differ, the largest is given. An NQR line leaves out the hyperfine field of that order, which would split it.", "The remaining notes are on the crystal's structure and ground state.", "r²SCAN can make the volume of a compound of divalent Eu 5% too small. It also binds trivalent Eu too weakly, by about 0.6 eV for each Eu atom beyond its usual error, in our test against measurement.", "The ground state's moments on neptunium are the spins alone, without the orbital moments that spin–orbit coupling brings. The real moments on neptunium, and their order, may be quite different, or they may vanish.", "r²SCAN+U can choose the wrong magnetic order, or give one to a crystal that really has none."], "caution": "Some of these results are doubtful; see the notes after them.", "values": {"sites": {"Eu": {"Vzz_1e21_V_per_m2": null}, "Np": {"Vzz_1e21_V_per_m2": null}, "P1": {"Vzz_1e21_V_per_m2": -1.28, "asymmetry": 0.55}, "P2": {"Vzz_1e21_V_per_m2": 0.82, "asymmetry": 0.33}, "O1": {"Vzz_1e21_V_per_m2": 7.44, "asymmetry": 0.03, "Vzz_axis": "towards a neighbouring P", "isotope": "17O", "quadrupole_coupling_size_MHz": 4.61, "highest_NQR_line_MHz": 1.38}, "O2": {"Vzz_1e21_V_per_m2": 7.98, "asymmetry": 0.3, "Vzz_axis": "towards a neighbouring P", "isotope": "17O", "quadrupole_coupling_size_MHz": 4.94, "highest_NQR_line_MHz": 1.46}, "O3": {"Vzz_1e21_V_per_m2": 7.57, "asymmetry": 0.19, "Vzz_axis": "towards a neighbouring P", "isotope": "17O", "quadrupole_coupling_size_MHz": 4.69, "highest_NQR_line_MHz": 1.4}, "O4": {"Vzz_1e21_V_per_m2": 7.99, "asymmetry": 0.28, "Vzz_axis": "towards a neighbouring P", "isotope": "17O", "quadrupole_coupling_size_MHz": 4.95, "highest_NQR_line_MHz": 1.46}, "O5": {"Vzz_1e21_V_per_m2": 8.32, "asymmetry": 0.31, "Vzz_axis": "towards a neighbouring P", "isotope": "17O", "quadrupole_coupling_size_MHz": 5.15, "highest_NQR_line_MHz": 1.52}, "O6": {"Vzz_1e21_V_per_m2": 7.71, "asymmetry": 0.33, "Vzz_axis": "towards a neighbouring P", "isotope": "17O", "quadrupole_coupling_size_MHz": 4.78, "highest_NQR_line_MHz": 1.4}, "O7": {"Vzz_1e21_V_per_m2": 8.52, "asymmetry": 0.29, "Vzz_axis": "towards a neighbouring P", "isotope": "17O", "quadrupole_coupling_size_MHz": 5.27, "highest_NQR_line_MHz": 1.56}, "O8": {"Vzz_1e21_V_per_m2": 7.53, "asymmetry": 0.31, "Vzz_axis": "towards a neighbouring P", "isotope": "17O", "quadrupole_coupling_size_MHz": 4.66, "highest_NQR_line_MHz": 1.37}}}, "structure": {"cell": {"a": 6.41, "b": 6.744, "c": 6.966, "alpha": 89.46, "beta": 89.66, "gamma": 76.27}, "sites": [["Eu", "2i", 0.0961, 0.2147, 0.1559], ["Np", "2i", 0.3947, 0.2806, 0.6656], ["P", "2i", 0.1149, 0.6953, 0.3404], ["P", "2i", 0.3895, 0.8034, 0.8335], ["O", "2i", 0.0003, 0.6131, 0.1747], ["O", "2i", 0.0592, 0.2417, 0.5046], ["O", "2i", 0.1961, 0.9774, 0.8848], ["O", "2i", 0.2208, 0.868, 0.2806], ["O", "2i", 0.296, 0.62, 0.7913], ["O", "2i", 0.3103, 0.5281, 0.4068], ["O", "2i", 0.4399, 0.2463, 0.007], ["O", "2i", 0.4973, 0.1218, 0.341]], "relaxed_in": "r²SCAN+U (U = 1 eV on Np)", "starting_structure": "a guess, made by putting other elements into another crystal's structure, and relaxing or resizing it with learned potentials"}, "ground_state": {"method": "r²SCAN+U", "program": "dft", "energy_above_hull_meV_per_atom": 0, "magnetic_order": "ferromagnetic", "kind_of_order_is_decided_in_this_method": false}, "notes_on_the_results": {"notes": ["In 10²¹ V/m², Vzz comes out as +10.3 (asymmetry 0.49) at Eu. That isn't given as a value, since the f shell isn't half full, and this calculation can't be relied on for which of its orbitals are filled.", "In 10²¹ V/m², Vzz comes out as +24.3 (asymmetry 0.64) at Np. That isn't given as a value, since the f shell may be partly filled, and this calculation can't be relied on for which of its orbitals are filled.", "By Löwdin's projections, O4's p orbital along the axis of Vzz holds 1.55 electrons, and the two across it 1.74 each on average; O5's p orbital along the axis of Vzz holds 1.54 electrons, and the two across it 1.75 each on average; O7's p orbital along the axis of Vzz holds 1.54 electrons, and the two across it 1.75 each on average. These counts move charge from anions to cations, so they compare only between sites with like neighbours, and to about 0.03 electron. In our tests such counts followed large changes of a gradient, but not always those of about 10%.", "At P1 and P2, a coarser mesh of k-points may change the gradient by up to a quarter, or by 0.04 × 10²¹ V/m² where it is small.", "The remaining notes are on the crystal's structure and ground state.", "Its Eu has a moment of about 6 μB, which marks it as trivalent, or nearly so. The real trivalent ion has no moment in its ground state, since its orbital moment, which is left out here, cancels its spin. r²SCAN+U also puts its one empty majority-spin 4f level at or just above the Fermi level, which closes any real gap or makes it far too narrow.", "The magnetic order is undecided, since the lowest states are too close to rank with confidence.", "The electrons with a U may settle in several states, and this is the lowest that a search found in this cell.", "The ground state's Fermi level lies less than 0.1 eV above a gap of about 0.4 eV, with 2 electrons between them for every 24 atoms, and less than 0.1 eV below a gap of about 1.9 eV, with 2 holes between them for every 24 atoms. r²SCAN puts europium's filled 4f states too high, which often closes a gap, and then makes its magnetic order unreliable. In that functional the crystal's electrons nearly fill whole bands, so the real one may well be a semiconductor."]}, "run_times": {"this_property": ["r²SCAN+U single point with electric field gradients, with its SCF unconverged (24 atoms, 672 k-points, spin-polarised): 41 min on 16 vCPUs (Intel Xeon).", "r²SCAN+U single point with electric field gradients, 2 runs (24 atoms, spin-polarised): 18 min (300 k-points) and 45 min (672 k-points) on 16 vCPUs (Intel Xeon).", "r²SCAN+U single point, with its SCF unconverged (24 atoms, 384 k-points, spin-polarised): 15 min on 16 vCPUs (AMD EPYC).", "r²SCAN+U single point (24 atoms, 384 k-points, spin-polarised): 24 min on 32 vCPUs (Intel Xeon).", "Together these used 45 vCPU-hours."]}}